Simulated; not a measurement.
{"formula": "RbCrSnO4", "space_group": "Pm", "property": "band gap", "method": {"name": "HSE06, without phonons or spin–orbit coupling, but for the values that name the coupling", "program": "dft", "known_error": "In our tests on 44 magnetic insulators of 3d metals, HSE06 missed the measured gap, mostly an edge of absorption, by 0.7 eV on average, and was usually too wide."}, "notes": ["Whether the gap is direct is judged in the zone of the magnetic cell, which is twice as large as the crystal's primitive cell and folds its bands.", "Excitations within a partly filled d shell can absorb light far below this gap.", "That is with the moments along c, and is only an estimate, since a magnet's band edges may be other states in the two methods.", "The remaining notes are on the crystal's structure and ground state.", "r²SCAN+U can choose the wrong magnetic order, or give one to a crystal that really has none."], "structure": {"cell": {"a": 5.263, "b": 3.136, "c": 6.828, "beta": 104.09}, "sites": [["Rb", "1a", 0, 0, 0], ["Cr", "1a", 0.1417, 0, 0.507], ["Sn", "1b", 0.6367, 0.5, 0.4932], ["O", "1a", 0.5216, 0, 0.6562], ["O", "1a", 0.7659, 0, 0.3404], ["O", "1b", 0.0254, 0.5, 0.6542], ["O", "1b", 0.2458, 0.5, 0.3501]], "relaxed_in": "r²SCAN+U (U = 1 eV on Cr)", "starting_structure": "a calculated one, made by putting other elements into a structure from the Materials Project or the Crystallography Open Database and relaxing it with the learned potential PET-OMat"}, "values": {"band_gap_eV": 4.18, "gap_type": "indirect", "least_direct_gap_eV": 4.3, "band_gap_with_spin_orbit_eV": 4.18, "sizes_of_the_largest_moments_within_atomic_spheres_μB": {"Cr": 2.51}}, "ground_state": {"method": "r²SCAN+U", "program": "dft", "energy_above_hull_meV_per_atom": 4, "band_gap_eV": 2.98, "band_gap_with_spin_orbit_eV": 2.98, "magnetic_order": "antiferromagnetic"}, "notes_on_the_results": {"notes": ["Spin–orbit coupling doesn't change the gap in r²SCAN+U on this structure, and so is taken not to change HSE06's."]}, "run_times": {"this_property": ["HSE06 single point with band energies (14 atoms, 36 k-points, bands at 8 k-points, spin-polarised): 38 s on 16 vCPUs (Intel Xeon)."]}}